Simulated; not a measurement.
{"formula": "BeSe", "space_group": "P6_3mc", "property": "point defect", "of": {"defect": "interstitial H"}, "method": {"name": "r²SCAN supercell at one k-point, searched from several starting structures in PBEsol, corrected for its size, and set against HSE06's band edges", "program": "VASP 6.6.1, with our DFT code for the band edges and the permittivity, and pydefect 0.10.1 for the correction", "known_error": "Hydrogen's levels were 0.07 eV from measured ones on average in eight semiconductors, though in wide gaps it came out deep where a shallow state is also seen; formation energies were 0.5 eV off for Schottky and Frenkel pairs, nearly all in halides, and a like calculation of neutral oxygen vacancies was 0.8 eV off."}, "notes": ["Charges from +1 to −1 were calculated, in a supercell of 56 atoms whose images lie 9.6 Å apart. There, at one mean-value k-point, away from Γ, VASP relaxed eleven defect structures with PBEsol, and then, with r²SCAN, the best at each charge that the defect held. A relaxation stops, often at its first step in the second functional, once it is predicted to gain under 4 meV more in the first or 8 meV in the second, and that gain is counted. One that runs out of steps may have up to 50 meV left. The size correction (after Kumagai and Oba) uses a static permittivity of 7.3 to 7.7 by axis.", "H₂ is taken as no richer than at 1000 K and 1 bar, and all else is at 0 K.", "The remaining notes are on the crystal's structure and ground state.", "The gap in r²SCAN is typically 20 to 30% too narrow, by our tests."], "caution": "Some of these results are doubtful; see the notes after them.", "structure": {"cell": {"a": 3.64, "c": 6.004}, "sites": [["Be", "2b", "1/3", "2/3", 0], ["Se", "2b", "1/3", "2/3", 0.3738]], "relaxed_in": "r²SCAN", "starting_structure": "a calculated one from the Alexandria database"}, "values": {"host_band_gap_eV": 4.12, "stable_charges": [1, -1], "transition_levels": [{"charges": "+1/-1", "above_valence_band_eV": 1.46, "below_conduction_band_eV": 2.66}], "formation_energy_with_fermi_level_at_valence_band_top_eV": {"+1": 1.25, "-1": 4.18}, "formation_energy_with_fermi_level_in_mid_gap_eV": 2.12, "growth_for_these_energies": {"favours_the_defect": "most", "chemical_potentials_from_elements_at_0_K_eV": {"H": -0.71}, "in_equilibrium_with": ["H₂ gas at 1000 K and 1 bar"]}}, "ground_state": {"method": "r²SCAN", "program": "our DFT code", "energy_above_hull_meV_per_atom": 7, "magnetic_order": "none"}, "notes_on_the_results": {"notes": ["Aligned by the mean electrostatic potential, HSE06's valence-band top lies 0.32 eV below r²SCAN's, and its conduction-band bottom 0.09 eV above r²SCAN's, whose gap is 3.71 eV with the supercell's settings. Unless it is said below, a deep level stays put while those edges move, so its depth changes by that edge's shift.", "The level (+1/−1) takes more than one electron at once (negative U), and there the charge 0 lies 0.27 eV higher with its hole self-trapped (and its self-interaction taken out).", "At a charge of +1, it has 1 Se at 1.50 Å and 1 Be at 1.81 Å. At a charge of −1, it has 2 Be at 1.43 Å, and 2 Be atoms have moved 0.7 Å towards it.", "The following capture's numbers are only for information, and aren't settled, since one of its two states is never stable. At a charge of 0 the defect can capture an electron from the conduction-band bottom, which frees 2.93 eV. The atoms then move, by 3.4 amu^½ Å in mass-weighted distance, and give 1.32 eV to phonons, so the emission peaks at 1.61 eV. Of that relaxation, 0.11 eV is the correction for the cell's size, mostly for the ions' polarisation beyond it. The motion and its forces are only those within the cell. By the forces that set off that motion, the phonons' mean energy is 36 meV, and so the Huang–Rhys factor is 36. That makes the band 0.52 eV wide at half its height in the cold, and 0.66 eV at 300 K. The two states' parabolas cross 0.50 eV up, which is the classical barrier to capture without light. Any error in HSE06's gap passes into these energies. This capture is at the level (0/−1), 1.19 eV above the valence-band top and 2.93 eV below the conduction-band bottom. That isn't among the levels above, since the state at a charge of 0 misses being stable by 0.27 eV where it comes nearest. In that state the hole traps itself. 35% of its orbital is on one H, with 31% in all on three Se and 7% on one Be nearby. The H's 2 bonds to Be, of 1.43 Å, lengthen by between 0.11 and 1.01 Å. The angle between those two bonds opens from 113° to 122°.", "With the Fermi level at the valence-band top, the formation energy is 2.98 eV at a charge of 0. By these runs that charge is never stable.", "Only the nearest neighbours are listed, so longer bonds may be left out. HSE06 often makes so wide a gap too narrow, by a few tenths of an eV or, in the widest, by over 2 eV, so levels may lie further from one edge or both than is given, and one just inside the true gap may be missed. The edges' error also passes into the formation energies of charged states, and of those with a shallow or localised carrier.", "The remaining notes are on the crystal's structure and ground state.", "The crystal lies 7 meV per atom above another structure of this formula, one from the Materials Project in space group F-43m."]}, "run_times": {"this_property": ["Our DFT code, r²SCAN single point (4 atoms, 196 k-points): 4 s on 4 vCPUs (Intel Xeon).", "Our DFT code, HSE06 single point with band energies (4 atoms, 75 k-points, bands at 4 k-points): 7 s on 16 vCPUs (AMD EPYC).", "Our DFT code, r²SCAN single point with band energies (4 atoms, 320 k-points, bands at 4 k-points): 4 s on 4 vCPUs (Intel Xeon).", "Our DFT code, r²SCAN DFPT Γ-point phonons, permittivity and Born charges with their ground state (4 atoms, 196 k-points, further k-points of its own for the field's response): 19 s on 4 vCPUs (AMD EPYC).", "pydefect, finite-size charge corrections, 14 runs: 2 to 3 s each on 4 vCPUs, summing to 30 s.", "Its runs, timed or not, include those on the perfect crystal, and any on an element, but not those behind its hull of competing phases."]}}